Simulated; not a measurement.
{"film": "Al3Ti", "face": "Al₃Ti(110)", "precursor": "Ti(CH3)2Cp2", "co_reactants": ["Al(C2H5)3"], "abbreviations": {"CpH": "cyclopentadiene, C5H6", "Cp": "cyclopentadienyl, C5H5"}, "about": "A calculated cycle of thermal atomic layer deposition (ALD), in growth on one face of the film itself, so it says nothing of nucleation on another material. Its values are calculated, and use a measurement only where they say so. The precursor and the process may never have been tried, and volatility wasn't calculated. * marks an adsorbed species, (g) a gas and (s) a solid. Formulas show which atoms are joined, and no multiple bonds.", "caveat": "In rev-vdW-DF2's tests of this slab with Cl, CO and an adatom, a finer k-mesh than the energies' moved an energy of adsorption by up to 0.03 eV (1.9%), a wider cell (where the site was the same) by 0.007 eV (0.5%), and more held layers by 0.07 eV (4.5%), where the percentages are of those energies' mean size.", "series": ["Thermal ALD on Al₃Ti(110) with Al(C2H5)3, in which the metal's precursor changes", "Thermal ALD on Al₃Ti(110) from Ti(CH3)2Cp2, in which the co-reactant changes", "Thermal ALD from Ti(CH3)2Cp2 and Al(C2H5)3, in which the film or its face changes"], "conditions": "Ti(CH3)2Cp2 at 10 Pa for 2 s, then Al(C2H5)3 at 100 Pa for 10 s, each followed by 5 s in vacuum. Single Al(C2H5)3 units are in equilibrium with larger molecules, which are taken to land as such units with no barrier.", "method": {"slab": "The slab was cut from the crystal at rev-vdW-DF2's lattice (a = 3.833, c = 8.610 Å), and is 8.1 Å thick, with its lowest 57% of atoms held and Al outermost. In rev-vdW-DF2 it had the lowest surface energy of 23 endings of 9 low-index faces that aren't polar, each in its smallest cell, at chemical potentials midway between those of the film's equilibria with its two neighbouring solids.", "dft": "Plane-wave PAW DFT in our DFT code. Each adsorbed fragment and each step was calculated alone on a slab about 11 to 14 Å wide. Learned potentials proposed poses and paths, and rev-vdW-DF2 gave the structures and the adsorbates' harmonic vibrations. r²SCAN+rVV10, optB88-vdW and RPBE are single points on those. optB88-vdW is close kin to rev-vdW-DF2, so their agreement shows little. RPBE has no dispersion, and can leave a molecule unbound on those structures, which acts as a false barrier to its landing, so its kinetics means little for bulky precursors.", "network": "The steps were listed by rule: the loss of each ligand, the scissions of small fragments, chosen transfers of H and of ligands, and the ways to volatile products. A step outside that list may be faster. A metal complex or silane that any of our cycles doses is taken only in the pose in which it lands, even where a step makes it on the face. Some have a form that is lower by 0.2 to about 2 eV, so such a step can be far too slow. A larger ligand breaks down only by the one or two routes that a rough search with the learned potential PET-MAD found easiest, and takes H in one order. That choice matters: for one Ru precursor, adding other cycles' carbon fragments cut the growth 7 to 600 times, and the precursor's own deposition thousands of times. The co-reactant by itself runs on all this cycle's steps, which depend on the precursor's ligands, so its own deposit, and whether growth counts as self-limited, can differ greatly between cycles on one face.", "rates": "Harmonic transition-state theory, on the adsorbates' own modes less a saddle's lowest, with those under 50 cm⁻¹ raised to that, and ideal gases with their full entropy. There's no tunnelling, and equivalent paths count once. Diffusion and a molecule's landing in its adsorbed state are assumed to have no barrier. An atom joins or leaves a solid, with no barrier, as a bare adatom. On a flat face a lone one usually lies well above the solid, so the last ligand may leave more easily at a real step or island. A metal atom can also do so with one of the face's O, as at a kink, and in a further run with one halogen. Either can give etching, which may or may not be real. Where DFT's layers of a compound film's own elements, or of Al or Zn, gather into islands, atoms also pass straight between those and the solids, which can speed etching as well as growth, though a step's values are a lone adatom's. Other atoms first have to leave theirs.", "simulation": "Our own mean-field rate equations, with 15 sites a nm² and nothing fitted to measurements, ran from the clean face for up to 100 cycles. Residues can go on building up for thousands, so even a growth that isn't marked as still changing may later fall, or stop. By-products never return, one with a metal, Si or B but no C or H leaves no faster than its vapour pressure in that functional allows (where it isn't also a reactant, and the calculated solids and 100 Pa of O2 can make it up; RPBE's is often many powers of ten above the others', and can give false etching), and the face keeps its structure. In a cycle, residues stay on top and block the face, and a solid that their chemical potentials favour is only noted. The precursor was also run by itself, on the steps that all its cycles on this face share, and once more with its metal's carbides, nitrides, oxides and phosphides free to grow and one atomic layer of the film within reach. Any carbon of its own can also become graphite, with no barrier, in a third such run, and in no other. In those three its own O, and its N except on a nitride, are crowded as its other fragments are. No other solid has a surface of its own, so the model can miss the growth of an oxide that ends a real window. The cycles ended sooner only where they repeated exactly, or were very slow to integrate. Any others are marked as still changing if their deposit varied by over 5% plus 0.005 atoms a nm² in the last 30, unless they swing. A swing's mean can depend on the time steps. The metal and each calculated compound of the film's two elements can grow, with no barrier to nucleation or to mixing, though a bare metal atom reaches a compound only through its pure solid, and one atomic layer of the earlier film can react in each cycle, or in the whole of a reactant's run by itself. Many windows rest on that depth. Bare foreign adatoms that are under 1e-20 a site name no solid, unless the face also holds islands of them, or bare carbon chains.", "crowding": "A fragment's binding weakens as in DFT's layers of it, or of one with the same two or more atoms other than H, and steeply beyond the densest, which a small cell can make too sharp for a large ligand. Any other, and NH3, is raised by the layer's spreading pressure times its van der Waals footprint, and if it's volatile by at most its binding. Any attraction in DFT's layers is left out, unless single atoms gather into islands. A gas with a calculated vapour pressure counts as volatile above 1e-4 Pa, a sharp switch that can itself start or stop the growth. Only this cycle's own layers lend their curves, so another cycle on this face may crowd the same fragment differently. A molecule that may lie on top of the layer takes almost no room, so one that evaporates slowly can pile up past a layer. A metal complex's saddle is raised as its reactants are, and any other by the mean of its two sides. There are no hydrogen bonds between unlike species, so NH3 and H2O are hindered too much. In 5678 of our rev-vdW-DF2 calculations of a fragment or a saddle in a layer of another, made after this rule was chosen, the mean rise was 0.52 eV, and 0.80 eV by this rule, whose mean error was 0.50 eV (77% of the rises' mean size). 40% of those layers were of O, CO, Cl or F, and 75% on pure metals. A full layer can jam, since a step's products need their whole size in it, which can give a false lack of growth. Growth can be very sensitive to those sizes: making one residue 7% smaller cut one cycle's a hundredfold, and giving fragments that differ only in H their own sizes, in place of one, moved some onsets by over 200 K, in several functionals alike. The model also assumes that H crowds only H, that bare metal atoms crowd only each other, that a co-reactant's own O, N, halogen, Si, B, Al or Zn species crowd only each other (but for O beside a halide or oxide precursor), and that all the rest crowd each other. In DFT's layers those groups do crowd each other. The assumption stands in for a real layer's defects and for reactions on top of it, so the groups' amounts can add up to more than a real face holds. One further run has a single group. Where a layer was calculated in two cells, and its lone fragment binds more strongly in the wider one than in the narrower, that gain is left out, as is any smaller repulsion."}, "checks_against_measurements": ["This model missed our pass mark against published processes (70% of each outcome right, and temperatures within 50 K, better than guessing their median and 75% in order). So did an earlier version, whose cases guided its changes. It ran at its own doses, on flat faces, and is fitted to no case, but wasn't built blind to any. Growth counted, self-limited or not, at any temperature that the paper tried, unless one foreign solid stayed favoured. The figures are rev-vdW-DF2's. Its new cases are too few for a pass. Of 6 processes that grew the metal, it grew it in 3, but all of those are just old cases with one more dose. In 6 that grew an oxide or a nitride, it grew no metal, but nothing else either. For 7 precursors, its temperatures of decomposition were a mean 219 K from the published ones (42% of the absolute temperature; +162 K with its sign), or 120 K (23%; +40 K) if their carbon can become graphite, against 85 K for guessing their median. Many of the published ones are only upper bounds, and one is disputed. On the old cases, which are no test of the changes, it grew the metal in 19 of the 24 that did (RPBE in 4, and rev-vdW-DF2 in 2 if every adsorbate crowds every other), and wrongly in 3 of the 11 that didn't. It was off by 78 K (16%; +58 K) in 18 lowest reported temperatures of growth, against 47 K for guessing, and by 267 K (50%; +255 K) in 8 of decomposition, or 126 K (24%; +37 K) with graphite, against 86 K. Temperatures outside 50 to 650 °C count as those ends, and without graphite 9 of the 15 precursors didn't decompose below 650 °C. Most of the processes that grew the metal burn the ligands of Ru, Rh or Ir, and none confirms the model's growth from a chloride, or of a silicide or an aluminide.", "Against the tabulated enthalpies of 26 whole reactions of 12 precursors (halides, carbonyls and RuO₄), for each molecule of precursor, the mean absolute error was 1.57 eV (47% of the mean size) in rev-vdW-DF2, 1.59 (47%) in r²SCAN+rVV10, 1.94 (57%) in optB88-vdW and 1.76 (52%) in RPBE. Every one was too far uphill in every method, so the methods' spread doesn't show this error. VASP repeated three of them in all but RPBE, and was a further 0.05 to 0.36 eV uphill (2% to 13% of the error). In rev-vdW-DF2, 93 differences between them of over 0.3 eV (5.1 on average) were 15% off, and 95% had the right sign. So rev-vdW-DF2 missed our pass mark (0.5 eV and 15%). For 3 that burn two precursors' ligands, the mean absolute error was 5.53 eV (8.9% of the mean size) in rev-vdW-DF2, 4.46 (7.1%) in r²SCAN+rVV10, 5.67 (9.1%) in optB88-vdW and 4.88 (7.8%) in RPBE. So rev-vdW-DF2 missed our pass mark (the same).", "Against 15 barriers of small molecules on Ru, Rh, Ir and NiAl, derived from measurements (three are those of functionals that match molecular beams, one of them RPBE), the mean absolute error was 0.41 eV (46% of the mean size) in rev-vdW-DF2, 0.50 (55%) in r²SCAN+rVV10, 0.35 (39%) in optB88-vdW and 0.16 (18%) in RPBE. On average rev-vdW-DF2 put the 7 from the gas 0.56 eV (77%) too low, the 5 splittings on the surface 0.29 eV (31%) too low and the 3 recombinations 0.28 eV (22%) too high. In rev-vdW-DF2, 29 differences between them of over 0.2 eV (0.87 on average) were 58% off, and 86% had the right sign. So rev-vdW-DF2 missed our pass mark (0.2 eV and 25%, with differences under 50% off and 85% right in sign). RPBE met it. Trends between faces are barely tested. No measured case had a halogen, a precursor or a large ligand, or was on Mo or a silicide.", "Against 9 binding energies of H, O and small molecules on Ru, Rh and Ir, derived from measurements, the mean absolute error was 0.33 eV (29% of the mean size) in rev-vdW-DF2, 0.49 (43%) in r²SCAN+rVV10, 0.33 (29%) in optB88-vdW and 0.29 (25%) in RPBE. In rev-vdW-DF2, all of them were too strong. RPBE's error is mostly that of NH₃ and two alkanes, which it binds too weakly or not at all. In rev-vdW-DF2, 7 differences between them of over 0.2 eV (0.61 on average) were 25% off, and 100% had the right sign. So rev-vdW-DF2 missed our pass mark (0.2 eV and 25%, with differences under 50% off and 85% right in sign). Trends between faces are barely tested. No measured case had a halogen, a precursor or a large ligand, or was on Mo or a compound."], "this_network": {"fragments": 61, "steps": {"with a saddle": 81, "with no saddle on their lowest proposed path": 6, "with an estimated top": 4}, "layers": 12}, "how_steps_are_given": "Each functional's list is the reaction energy and the barrier (electronic, in eV), and log10 of the rate constant per second at 200, 300 and 400 °C. All are for the bare face, and count from reactants that lie apart, so crowding changes them. A rate is the constant times each reactant's coverage, and a landing's is for one site at its dose's pressure. The bonds and the prefactor are rev-vdW-DF2's, and the prefactor goes with the electronic barrier at 300 °C. The lists of fastest steps rank only scissions, chosen transfers and desorption, and not additions or most other reverse steps, which may be faster.", "cycle": {"simulation": "rev-vdW-DF2's at 400 °C", "outcome": "no growth of Al3Ti, with solid TiC favoured", "route": "A closed route for one unit of film, which doesn't run at any useful rate. It's pieced together from the commonest steps in any of that simulation's cycles, with a preference for taking up a co-reactant and for ordinary by-products. It builds more of a large ligand than it takes up, by running that ligand's breakdown backwards. That is unlikely to be real, as the listed steps can make few other large molecules.", "net": {"reaction": "Ti(CH3)2Cp2(g) + 3 Al(C2H5)3(g) → Al3Ti(s) + 12/5 CpH(g) + 9 C2H4(g) + 53/10 H2(g)", "electronic energy, and free energy at 200, 300 and 400 °C with each gas at 1 bar, in eV": {"rev-vdW-DF2": [9.31, 0.01, -1.62, -3.23], "r²SCAN+rVV10": [10.63, 1.33, -0.3, -1.91], "optB88-vdW": [9.69, 0.4, -1.23, -2.84], "RPBE": [7.66, -1.63, -3.26, -4.87]}, "agreement": "The functionals agree on the sign at 300 °C, where they differ by up to 2.96 eV, or 185% of its mean size.", "by_other_methods": {"about": "Enthalpy at 298 K, partly from measurement. The gases and the solid's free atoms are in each method, in Gaussians, with rev-vdW-DF2's vibrations. The atoms condense by their elements' measured enthalpies of sublimation (CRC Handbook, 2000), and a compound forms from its elements in rev-vdW-DF2. It has no spin–orbit coupling, whose lowering of a heavy atom would put deposition further downhill. No rate or simulation uses it. Against the tabulated enthalpies of 12 reductions of gaseous halides and oxides by H₂, the mean absolute error was 0.46 eV (20% of the mean size) in ωB97M-V, 0.55 (23%) in ωB97M(2) and 0.35 (15%) in CCSD(T). So ωB97M-V missed our pass mark (0.5 eV and 15%). On the 26 reactions by which the slabs' methods were checked, the mean absolute error was 0.72 eV (21% of the mean size) in ωB97M-V, 0.85 (25%) in ωB97M(2) and 0.32 (9.4%) in CCSD(T). On the 3 that burn ligands, the mean absolute error was 1.68 eV (2.7% of the mean size) in ωB97M-V, 1.68 (2.7%) in ωB97M(2) and 0.32 (2.1%) in CCSD(T) (on the 1 that gave a value). No scored case had Rh or Ir.", "enthalpy_at_25_°C_eV": {"CCSD(T)": 8.17, "ωB97M-V": 8.37, "ωB97M(2)": 8.76}}}, "doses": [{"dose": "Ti(CH3)2Cp2", "sum": "2 Al3Ti(s) + Ti(CH3)2Cp2(g) → 3 TiAl2(s) + 12/5 CpH(g) + 4/5 H2(g)", "steps": [{"step": "Ti(CH3)2Cp2(g) → Ti(CH3)2Cp2*", "rev-vdW-DF2": [-0.65, 0.0, 3.7, 3.7, 3.7], "r²SCAN+rVV10": [-0.68, 0.0, 3.7, 3.7, 3.7], "optB88-vdW": [-0.75, 0.0, 3.7, 3.7, 3.7], "RPBE": [0.19, 0.19, -3.3, -2.7, -2.2]}, {"step": "Ti(CH3)2Cp2* → Ti(CH3)Cp2* + CH3*", "rev-vdW-DF2": [-0.39, 0.26, 10.9, 11.3, 11.7], "r²SCAN+rVV10": [-0.26, 0.1, 12.6, 12.8, 12.9], "optB88-vdW": [-0.34, 0.22, 11.3, 11.7, 11.9], "RPBE": [0.06, 0.22, 11.4, 11.8, 12.0], "bonds_at_the_saddle": "Ti–C 3.38 Å", "log10_prefactor": 13.7}, {"step": "Ti(CH3)Cp2* → TiCp2* + CH3*", "note": "Its top isn't a converged saddle, but is held where a learned potential's was.", "rev-vdW-DF2": [0.22, 0.25, 10.3, 10.8, 11.1], "r²SCAN+rVV10": [0.21, 0.21, 11.8, 12.0, 12.1], "optB88-vdW": [0.24, 0.24, 11.0, 11.3, 11.6], "RPBE": [0.15, 0.15, 12.4, 12.5, 12.5], "log10_prefactor": 13.0}, {"step": "TiCp2* → Ti(Cp)* + (Cp)*", "rev-vdW-DF2": [-0.44, 0.12, 11.2, 11.5, 11.6], "r²SCAN+rVV10": [-0.6, 0.03, 12.1, 12.2, 12.3], "optB88-vdW": [-0.47, 0.08, 11.6, 11.8, 11.9], "RPBE": [-0.77, 0.0, 12.6, 12.6, 12.6], "bonds_at_the_saddle": "Ti–C 3.64 Å", "log10_prefactor": 12.5}, {"step": "Ti(Cp)* → Ti(cyclo[CCHCHCHCH])* + H*", "rev-vdW-DF2": [0.64, 1.7, -4.1, -1.2, 0.8], "r²SCAN+rVV10": [0.74, 1.96, -6.8, -3.5, -1.1], "optB88-vdW": [0.63, 1.76, -4.7, -1.8, 0.3], "RPBE": [0.93, 1.9, -6.2, -3.0, -0.7], "bonds_at_the_saddle": "C–H 1.62 Å", "log10_prefactor": 13.7}, {"step": "Ti(cyclo[CCHCHCHCH])* → Ti* + cyclo[CCHCHCHCH]*", "rev-vdW-DF2": [1.87, 2.01, -7.8, -4.1, -1.4], "r²SCAN+rVV10": [1.96, 2.1, -8.7, -4.8, -2.1], "optB88-vdW": [1.81, 1.95, -7.1, -3.5, -0.9], "RPBE": [1.87, 1.95, -7.1, -3.5, -1.0], "bonds_at_the_saddle": "Ti–C 3.55 Å", "log10_prefactor": 13.6}, {"step": "CH3* → CH2* + H*", "times": "2", "rev-vdW-DF2": [0.15, 0.98, 3.3, 4.8, 5.8], "r²SCAN+rVV10": [0.12, 0.95, 3.6, 5.0, 6.0], "optB88-vdW": [0.17, 1.08, 2.2, 3.9, 5.1], "RPBE": [0.5, 1.29, 0.0, 2.0, 3.5], "bonds_at_the_saddle": "C–H 1.68 Å", "log10_prefactor": 13.3}, {"step": "CH2* → CH* + H*", "times": "2", "rev-vdW-DF2": [0.23, 0.62, 7.5, 8.5, 9.2], "r²SCAN+rVV10": [0.24, 0.68, 6.9, 7.9, 8.7], "optB88-vdW": [0.27, 0.65, 7.2, 8.2, 8.9], "RPBE": [0.42, 0.71, 6.6, 7.7, 8.5], "bonds_at_the_saddle": "C–H 1.67 Å", "log10_prefactor": 14.0}, {"step": "2 CH* → C2H2*", "times": "4/5", "rev-vdW-DF2": [-0.17, 0.6, 6.7, 7.8, 8.6], "r²SCAN+rVV10": [-0.13, 0.7, 5.7, 7.0, 7.9], "optB88-vdW": [-0.13, 0.57, 7.0, 8.1, 8.9], "RPBE": [-0.27, 0.48, 8.0, 8.9, 9.5], "bonds_at_the_saddle": "C–C 2.08 Å", "log10_prefactor": 13.1}, {"step": "C2H2* → CHC* + H*", "times": "4/5", "rev-vdW-DF2": [0.56, 1.04, 4.1, 5.8, 7.0], "r²SCAN+rVV10": [0.61, 1.06, 3.9, 5.6, 6.8], "optB88-vdW": [0.54, 1.05, 4.0, 5.7, 6.9], "RPBE": [0.65, 0.96, 4.9, 6.4, 7.5], "bonds_at_the_saddle": "C–H 1.72 Å", "log10_prefactor": 14.9}, {"step": "CHC* → C2* + H*", "times": "2/5", "rev-vdW-DF2": [0.48, 1.13, 2.6, 4.5, 5.9], "r²SCAN+rVV10": [0.54, 1.21, 1.8, 3.8, 5.3], "optB88-vdW": [0.47, 1.1, 3.0, 4.9, 6.2], "RPBE": [0.53, 1.1, 3.0, 4.8, 6.1], "bonds_at_the_saddle": "C–H 1.83 Å", "log10_prefactor": 14.5}, {"step": "C2* + CH* → CHCC*", "times": "2/5", "rev-vdW-DF2": [-0.71, 0.97, 2.2, 4.1, 5.4], "r²SCAN+rVV10": [-0.78, 0.99, 2.1, 4.0, 5.3], "optB88-vdW": [-0.69, 0.96, 2.4, 4.2, 5.5], "RPBE": [-0.91, 0.84, 3.6, 5.2, 6.4], "bonds_at_the_saddle": "C–C 1.90 Å", "log10_prefactor": 12.6}, {"step": "CHCC* + H* → CHCHC*", "times": "2/5", "rev-vdW-DF2": [-0.25, 0.95, 2.0, 3.9, 5.3], "r²SCAN+rVV10": [-0.28, 1.11, 0.4, 2.6, 4.1], "optB88-vdW": [-0.28, 0.92, 2.4, 4.2, 5.5], "RPBE": [-0.27, 0.95, 2.0, 3.9, 5.3], "bonds_at_the_saddle": "C–H 1.15 Å", "log10_prefactor": 12.3}, {"step": "CHCHC* + CHC* → CCHCHCHC*", "times": "2/5", "rev-vdW-DF2": [-0.39, 0.83, 4.2, 5.8, 6.9], "r²SCAN+rVV10": [-0.36, 0.93, 3.1, 4.9, 6.1], "optB88-vdW": [-0.29, 0.87, 3.7, 5.4, 6.5], "RPBE": [-0.49, 0.78, 4.7, 6.2, 7.2], "bonds_at_the_saddle": "C–C 2.16 Å", "log10_prefactor": 13.1}, {"step": "CCHCHCHC* → cyclo[CCCHCHCH]*", "times": "2/5", "rev-vdW-DF2": [-0.36, 0.2, 10.9, 11.3, 11.6], "r²SCAN+rVV10": [-0.41, 0.23, 10.6, 11.0, 11.4], "optB88-vdW": [-0.35, 0.14, 11.5, 11.8, 12.0], "RPBE": [-0.61, 0.0, 13.0, 13.1, 13.1], "bonds_at_the_saddle": "C–C 2.10 Å", "log10_prefactor": 13.1}, {"step": "cyclo[CCCHCHCH]* + H* → cyclo[CCHCHCHCH]*", "times": "2/5", "rev-vdW-DF2": [0.14, 1.06, 2.2, 4.2, 5.6], "r²SCAN+rVV10": [0.17, 1.24, 0.3, 2.6, 4.2], "optB88-vdW": [0.07, 1.06, 2.2, 4.2, 5.6], "RPBE": [-0.19, 1.04, 2.4, 4.4, 5.7], "bonds_at_the_saddle": "C–H 1.39 Å", "log10_prefactor": 13.5}, {"step": "cyclo[CCHCHCHCH]* + H* → (Cp)*", "times": "7/5", "rev-vdW-DF2": [-0.5, 0.51, 8.1, 9.0, 9.6], "r²SCAN+rVV10": [-0.49, 0.51, 8.1, 9.0, 9.6], "optB88-vdW": [-0.48, 0.63, 6.9, 8.0, 8.8], "RPBE": [-0.67, 0.54, 7.8, 8.7, 9.4], "bonds_at_the_saddle": "C–H 1.64 Å", "log10_prefactor": 13.5}, {"step": "(Cp)* + H* → CpH*", "times": "12/5", "rev-vdW-DF2": [0.14, 0.83, 4.7, 6.2, 7.2], "r²SCAN+rVV10": [0.15, 0.87, 4.3, 5.8, 7.0], "optB88-vdW": [0.13, 0.91, 3.8, 5.5, 6.7], "RPBE": [0.06, 0.82, 4.8, 6.2, 7.3], "bonds_at_the_saddle": "C–H 1.45 Å", "log10_prefactor": 13.5}, {"step": "CpH* → CpH(g)", "times": "12/5", "rev-vdW-DF2": [0.83, 0.83, 8.9, 10.3, 11.3], "r²SCAN+rVV10": [0.85, 0.85, 8.7, 10.2, 11.1], "optB88-vdW": [0.87, 0.87, 8.5, 10.0, 11.0], "RPBE": [-0.01, 0.0, 13.0, 13.1, 13.1], "log10_prefactor": 17.6}, {"step": "2 H* → H2*", "times": "4/5", "note": "Its top is the highest of several saddles.", "rev-vdW-DF2": [0.25, 0.7, 6.2, 7.6, 8.6], "r²SCAN+rVV10": [0.32, 0.78, 5.4, 7.0, 8.1], "optB88-vdW": [0.21, 0.68, 6.4, 7.8, 8.8], "RPBE": [-0.02, 0.54, 7.9, 9.1, 9.9], "bonds_at_the_saddle": "H–H 0.78 Å", "log10_prefactor": 13.8}, {"step": "H2* → H2(g)", "times": "4/5", "rev-vdW-DF2": [0.05, 0.05, 11.3, 11.2, 11.1], "r²SCAN+rVV10": [0.05, 0.05, 11.3, 11.2, 11.2], "optB88-vdW": [0.06, 0.06, 11.1, 11.1, 11.0], "RPBE": [-0.01, 0.0, 11.9, 11.8, 11.6], "log10_prefactor": 11.7}, {"step": "Ti* → Ti(s)", "reaction_energy_eV": {"rev-vdW-DF2": -0.8, "r²SCAN+rVV10": -0.58, "optB88-vdW": -0.79, "RPBE": -0.67}}, {"step": "Al3Ti(s) → TiAl2(s) + Al*", "times": "2", "reaction_energy_eV": {"rev-vdW-DF2": 0.32, "r²SCAN+rVV10": 0.39, "optB88-vdW": 0.29, "RPBE": 0.32}}, {"step": "1/2 Ti(s) + Al* → 1/2 TiAl2(s)", "times": "2", "reaction_energy_eV": {"rev-vdW-DF2": -0.69, "r²SCAN+rVV10": -0.79, "optB88-vdW": -0.66, "RPBE": -0.66}}]}, {"dose": "Al(C2H5)3", "sum": "3 TiAl2(s) + 3 Al(C2H5)3(g) → 3 Al3Ti(s) + 9 C2H4(g) + 9/2 H2(g)", "steps": [{"step": "Al(C2H5)3(g) → Al(C2H5)* + 2 C2H5*", "times": "3", "note": "No minimum was found for Al(C2H5)3*, whose pieces stand for it.", "rev-vdW-DF2": [-1.29, 0.0, 4.9, 4.8, 4.8], "r²SCAN+rVV10": [-1.32, 0.0, 4.9, 4.8, 4.8], "optB88-vdW": [-1.29, 0.0, 4.9, 4.8, 4.8], "RPBE": [-0.41, 0.0, 4.8, 4.3, 3.9]}, {"step": "Al(C2H5)* → Al* + C2H5*", "times": "3", "rev-vdW-DF2": [0.48, 1.06, 1.4, 3.3, 4.7], "r²SCAN+rVV10": [0.59, 1.08, 1.2, 3.1, 4.5], "optB88-vdW": [0.45, 1.06, 1.3, 3.3, 4.6], "RPBE": [0.52, 1.23, -0.4, 1.8, 3.4], "bonds_at_the_saddle": "Al–C 2.48 Å", "log10_prefactor": 12.6}, {"step": "C2H5* → C2H4* + H*", "times": "9", "rev-vdW-DF2": [0.53, 1.28, 0.5, 2.6, 4.1], "r²SCAN+rVV10": [0.55, 1.33, -0.1, 2.1, 3.7], "optB88-vdW": [0.56, 1.34, -0.2, 2.0, 3.6], "RPBE": [0.93, 1.48, -1.6, 0.9, 2.7], "bonds_at_the_saddle": "C–H 1.63 Å", "log10_prefactor": 13.9}, {"step": "C2H4* → C2H4(g)", "times": "9", "rev-vdW-DF2": [0.48, 0.48, 12.0, 12.8, 13.1], "r²SCAN+rVV10": [0.52, 0.52, 11.6, 12.5, 13.1], "optB88-vdW": [0.5, 0.5, 11.8, 12.6, 13.1], "RPBE": [-0.17, 0.0, 13.0, 13.1, 13.1], "log10_prefactor": 17.0}, {"step": "TiAl2(s) + Al* → Al3Ti(s)", "times": "3", "reaction_energy_eV": {"rev-vdW-DF2": -0.32, "r²SCAN+rVV10": -0.39, "optB88-vdW": -0.29, "RPBE": -0.32}}, {"step": "2 H* → H2*", "times": "9/2", "values": "as above"}, {"step": "H2* → H2(g)", "times": "9/2", "values": "as above"}]}]}, "competing_reactions": {"fastest_steps_of_each_reactant_and_ligand": {"Ti(CH3)2Cp2*": [{"step": "Ti(CH3)2Cp2* → Ti(CH3)2Cp2(g)", "rev-vdW-DF2": [0.65, 0.65, 11.1, 12.1, 12.8], "r²SCAN+rVV10": [0.68, 0.68, 10.8, 11.8, 12.6], "optB88-vdW": [0.75, 0.75, 10.1, 11.3, 12.1], "RPBE": [-0.19, 0.0, 13.0, 13.1, 13.1], "log10_prefactor": 17.8}, {"step": "Ti(CH3)2Cp2* → Ti(CH3)Cp2* + CH3*", "values": "as above"}, {"step": "Ti(CH3)2Cp2* → Ti(CH2)(CH3)Cp2* + H*", "rev-vdW-DF2": [-0.22, 1.14, 1.9, 3.7, 5.1], "r²SCAN+rVV10": [-0.24, 1.18, 1.5, 3.4, 4.8], "optB88-vdW": [-0.18, 1.17, 1.6, 3.5, 4.9], "RPBE": [0.45, 1.49, -1.8, 0.7, 2.4], "bonds_at_the_saddle": "C–H 1.49 Å", "log10_prefactor": 13.8}], "CH3*": [{"step": "CH3* → CH2* + H*", "values": "as above"}, {"step": "CH3* → CH3(g)", "rev-vdW-DF2": [1.94, 1.94, -4.3, -0.9, 1.4], "r²SCAN+rVV10": [1.76, 1.76, -2.4, 0.7, 2.8], "optB88-vdW": [1.95, 1.95, -4.4, -1.0, 1.3], "RPBE": [1.61, 1.61, -0.8, 2.0, 3.9], "log10_prefactor": 16.1}], "(Cp)*": [{"step": "(Cp)* → cyclo[CCHCHCHCH]* + H*", "rev-vdW-DF2": [0.5, 1.02, 3.6, 5.2, 6.3], "r²SCAN+rVV10": [0.49, 1.0, 3.8, 5.3, 6.4], "optB88-vdW": [0.48, 1.1, 2.7, 4.4, 5.6], "RPBE": [0.67, 1.22, 1.5, 3.4, 4.8], "bonds_at_the_saddle": "C–H 1.64 Å", "log10_prefactor": 14.1}], "C2H5*": [{"step": "C2H5* → CH3CH* + H*", "rev-vdW-DF2": [0.23, 1.03, 3.0, 4.6, 5.7], "r²SCAN+rVV10": [0.23, 1.01, 3.2, 4.7, 5.9], "optB88-vdW": [0.26, 1.13, 1.9, 3.7, 5.0], "RPBE": [0.58, 1.39, -0.8, 1.5, 3.1], "bonds_at_the_saddle": "C–H 1.70 Å", "log10_prefactor": 13.6}, {"step": "C2H5* → C2H4* + H*", "values": "as above"}, {"step": "C2H5* → CH2* + CH3*", "rev-vdW-DF2": [0.15, 1.63, -3.5, -0.7, 1.4], "r²SCAN+rVV10": [0.12, 1.63, -3.5, -0.6, 1.4], "optB88-vdW": [0.11, 1.68, -4.1, -1.1, 1.0], "RPBE": [0.33, 1.9, -6.3, -3.0, -0.6], "bonds_at_the_saddle": "C–C 2.20 Å", "log10_prefactor": 13.7}]}, "the_precursor_alone": {"about": "One dose and purge of the precursor on the clean face at 400 °C, in rev-vdW-DF2's simulation.", "gases_given_off_less_taken_up_per_nm2": {"H2(g)": 8.0, "Ti(CH3)2Cp2(g)": -1.3, "AlCp(g)": 0.081, "CpH(g)": 0.0079}, "left_on_each_nm2": {"CCC*": 3.2, "Ti(cyclo[CCHCHCHCH])*": 0.93, "C*": 0.21, "Al*": 0.2, "Ti(Cp)*": 0.14}, "one_of_its_routes": "Ti(CH3)2Cp2(g) → Ti(cyclo[CCHCHCHCH])* + 7/3 CCC* + 6 H2(g)", "steps": [{"step": "Ti(CH3)2Cp2(g) → Ti(CH3)2Cp2*", "values": "as above"}, {"step": "Ti(CH3)2Cp2* → Ti(CH3)Cp2* + CH3*", "values": "as above"}, {"step": "Ti(CH3)Cp2* → TiCp2* + CH3*", "values": "as above"}, {"step": "TiCp2* → Ti(Cp)* + (Cp)*", "values": "as above"}, {"step": "Ti(Cp)* → Ti(cyclo[CCHCHCHCH])* + H*", "values": "as above"}, {"step": "(Cp)* → cyclo[CCHCHCHCH]* + H*", "values": "as above"}, {"step": "cyclo[CCHCHCHCH]* → cyclo[CCCHCHCH]* + H*", "rev-vdW-DF2": [-0.14, 0.92, 4.7, 6.1, 7.1], "r²SCAN+rVV10": [-0.17, 1.07, 3.1, 4.8, 6.0], "optB88-vdW": [-0.07, 0.99, 3.9, 5.5, 6.6], "RPBE": [0.19, 1.23, 1.4, 3.4, 4.9], "bonds_at_the_saddle": "C–H 1.39 Å", "log10_prefactor": 14.2}, {"step": "cyclo[CCCHCHCH]* → CCHCHCHC*", "rev-vdW-DF2": [0.36, 0.56, 7.5, 8.5, 9.2], "r²SCAN+rVV10": [0.41, 0.64, 6.6, 7.8, 8.6], "optB88-vdW": [0.35, 0.49, 8.2, 9.1, 9.7], "RPBE": [0.61, 0.61, 6.8, 8.0, 8.9], "bonds_at_the_saddle": "C–C 2.10 Å", "log10_prefactor": 13.4}, {"step": "CCHCHCHC* → CHCHC* + CHC*", "rev-vdW-DF2": [0.39, 1.22, 0.8, 2.9, 4.4], "r²SCAN+rVV10": [0.36, 1.29, 0.0, 2.3, 3.9], "optB88-vdW": [0.29, 1.16, 1.4, 3.4, 4.9], "RPBE": [0.49, 1.27, 0.2, 2.5, 4.1], "bonds_at_the_saddle": "C–C 2.16 Å", "log10_prefactor": 13.6}, {"step": "CHCHC* → CCHC* + H*", "rev-vdW-DF2": [0.21, 1.04, 3.6, 5.3, 6.5], "r²SCAN+rVV10": [0.29, 1.17, 2.1, 4.1, 5.5], "optB88-vdW": [0.2, 1.07, 3.3, 5.0, 6.3], "RPBE": [0.38, 1.18, 2.0, 4.0, 5.4], "bonds_at_the_saddle": "C–H 1.58 Å", "log10_prefactor": 14.4}, {"step": "CCHC* → CCC* + H*", "rev-vdW-DF2": [-0.05, 1.43, -0.7, 1.8, 3.5], "r²SCAN+rVV10": [-0.15, 1.52, -1.5, 1.1, 2.9], "optB88-vdW": [-0.06, 1.46, -1.0, 1.5, 3.3], "RPBE": [0.0, 1.5, -1.4, 1.2, 3.0], "bonds_at_the_saddle": "C–H 1.32 Å", "log10_prefactor": 14.4}, {"step": "CH3* → CH2* + H*", "times": "2", "values": "as above"}, {"step": "CH2* → CH* + H*", "times": "2", "values": "as above"}, {"step": "CH* → C* + H*", "times": "4/3", "rev-vdW-DF2": [0.78, 1.22, 1.5, 3.6, 5.0], "r²SCAN+rVV10": [0.83, 1.34, 0.3, 2.6, 4.2], "optB88-vdW": [0.74, 1.19, 1.8, 3.8, 5.3], "RPBE": [0.88, 1.3, 0.7, 2.9, 4.4], "bonds_at_the_saddle": "C–H 1.82 Å", "log10_prefactor": 14.3}, {"step": "2 CH* → C2H2*", "times": "1/3", "values": "as above"}, {"step": "C2H2* → CHC* + H*", "times": "1/3", "values": "as above"}, {"step": "CHC* → C2* + H*", "times": "4/3", "values": "as above"}, {"step": "C2* + C* → CCC*", "times": "4/3", "rev-vdW-DF2": [-1.58, 0.79, 4.4, 5.9, 6.9], "r²SCAN+rVV10": [-1.74, 0.88, 3.5, 5.1, 6.3], "optB88-vdW": [-1.57, 0.78, 4.5, 6.0, 7.0], "RPBE": [-1.68, 0.93, 3.0, 4.7, 5.9], "bonds_at_the_saddle": "C–C 2.04 Å", "log10_prefactor": 12.9}, {"step": "2 H* → H2*", "times": "6", "values": "as above"}, {"step": "H2* → H2(g)", "times": "6", "values": "as above"}]}, "by_thermodynamics": {"about": "Each reactant's most favourable overall reaction by itself or with the film, whatever its rate, among the calculated solids and this network's gases, by rev-vdW-DF2's free energy at 300 °C.", "Ti(CH3)2Cp2": {"reaction": "11 Al3Ti(s) + Ti(CH3)2Cp2(g) → 12 TiC(s) + 33 Al(s) + 8 H2(g)", "electronic energy, and free energy at 200, 300 and 400 °C with each gas at 1 bar, in eV": {"rev-vdW-DF2": [-4.27, -10.56, -11.47, -12.38], "r²SCAN+rVV10": [-3.95, -10.24, -11.15, -12.06], "optB88-vdW": [-4.44, -10.72, -11.63, -12.54], "RPBE": [0.05, -6.24, -7.14, -8.06]}, "agreement": "The functionals agree on the sign at 300 °C, where they differ by up to 4.49 eV, or 43% of its mean size."}, "Al(C2H5)3": {"reaction": "6 Al3Ti(s) + Al(C2H5)3(g) → 6 TiC(s) + 19 Al(s) + 15/2 H2(g)", "electronic energy, and free energy at 200, 300 and 400 °C with each gas at 1 bar, in eV": {"rev-vdW-DF2": [-0.01, -5.24, -5.99, -6.75], "r²SCAN+rVV10": [0.39, -4.83, -5.59, -6.35], "optB88-vdW": [0.03, -5.2, -5.95, -6.71], "RPBE": [2.51, -2.72, -3.47, -4.23]}, "agreement": "The functionals agree on the sign at 300 °C, where they differ by up to 2.52 eV, or 48% of its mean size."}}, "decomposition_in_the_gas": {"method": "Single points in Gaussian bases in our DFT code, on PBE0-D3(BJ) structures, for the single steps that a search with the learned potential OrbMol-v2 found likeliest. Saddles have transition-state theory's rates, and bonds that break without one a ceiling, from rejoining at every collision. The rates are for 10 Pa of the vapour in 100 Pa of N2, and are forward ones alone, so less is lost where the products rejoin. Surfaces, chains and routes of several steps aren't counted, and can be far faster. Against 5 measured rates of silanes' and aluminium alkyls' eliminations at high pressure, the rates were off by a mean factor of 18.1 in ωB97M-V, 19.8 in PBE0-D3(BJ) and 86.0 in r²SCAN-D4. As free-energy barriers, in ωB97M-V, 8 differences between them of over 0.2 eV (0.68 on average) were 29% off, and 100% had the right sign. So ωB97M-V missed our pass mark (tenfold, with differences under 50% off and 85% right in sign). No transition metal's rate was checked, nor the slowing at low pressure. These rates aren't in the simulation.", "Ti(CH3)2Cp2": {"fastest_at_400_°C": "Ti(CH3)2Cp2 → Ti(CH3)Cp2 + CH3", "log10 of a ceiling on the calculated channels' forward rate per second at 200, 300 and 400 °C": {"ωB97M-V": [1.0, 4.1, 6.0], "PBE0-D3(BJ)": [1.0, 4.1, 6.0], "r²SCAN-D4": [0.5, 3.6, 5.8], "ωB97M(2)": [-0.6, 2.1, 4.5], "CCSD(T)": [-0.4, 2.2, 4.4]}}, "Al(C2H5)3": {"fastest_at_400_°C": "Al(C2H5)3 → AlH(C2H5)2 + C2H4", "log10 of the calculated channels' forward rate per second at 200, 300 and 400 °C": {"ωB97M-V": [-1.5, 1.0, 2.8], "PBE0-D3(BJ)": [-0.8, 1.6, 3.3], "r²SCAN-D4": [0.5, 2.6, 4.2], "ωB97M(2)": [-2.0, 0.6, 2.4], "CCSD(T)": [-1.8, 0.8, 2.6]}}}}, "simulated_growth": {"about": "Simulated every 25 °C. Growth is the metal's atoms a nm² in the last cycle, and counts from 0.15. It's unlimited, as in chemical vapour deposition, if it's over 30 or if a dose of the precursor by itself still deposits over a quarter as much after 200 to 1,900 s of it, on the shared steps, which lack any traps or routes that this cycle's add. That deposit may then still be changing, by tenfold or more. What one reactant deposits otherwise is named at about that share, and etching is a net loss of the metal. Such rates assume an endless supply of gas. Self-limited growth needn't be saturated, since the cycle may clear the residues that stop a reactant by itself. A window is where growth is self-limited, the metal's share of the deposit is within 9 at.% of the film's, the precursor doesn't go on depositing with its residues, and no foreign solid is named. One is named only if it's favoured at the end of every dose (in unlimited growth, of the precursor's), among the elements and the incomplete set of compounds, nearly all binary, that were calculated. The face also has to hold over one atom a nm² of each of its foreign elements, even if only in whole ligands, so a solid may be favoured within a window too. Of several, the one that gains most for each of its atoms is named, though another may be more stable. All four functionals put every checked deposition from a halide, a carbonyl or RuO4 too far uphill, by about half of its enthalpy's mean size, so a lack of growth, or etching, may be false even where they agree.", "doubt": "The precursor's carbon has no sink in the model's main runs, so any that stays shuts the face, and limits the growth by assumption. A lack of deposition by the precursor alone, or a window's upper end, is therefore no sign that it's stable. In the other limit, if its carbon can also become graphite with no barrier, which may be too easy, the precursor alone first goes on depositing at 400 °C in rev-vdW-DF2. Only bare C atoms and chains become graphite, so any other fragments can jam the face, and delay that by over 100 K. Near or below the simulated amounts of C*, DFT's layers rebuild the face or react, so their saturation is unsure, and a real face may go on reacting.", "rev-vdW-DF2": {"outcomes": {"50 to 650 °C": "no growth of Al3Ti, with solid TiC favoured"}, "°C": [100, 150, 200, 250, 300, 350, 400], "Ti in a cycle": [0, 0, 0, 0, 0, 0, 0], "Al in a cycle": [0, 0, 0, 0, 0, 0, 0], "Ti from the precursor alone, with no sink for its carbon": [0, 0, 0, 0, 0, 0.015, 0], "Ti from the precursor alone, if its residues can form solids, and its carbon graphite, with no barrier": [0, 0, 0, 0, 0, 0.033, 0.52], "C left in broken ligands by its first dose": [2.8, 3.5, 5.0, 7.3, 9.5, 14, 15], "at_400_°C_where_the_cycles_give_no_growth": {"left_on_each_nm2": {"CCC*": 5.4, "Al(C2H5)*": 2.7, "Al(C2H5)2*": 0.052}}}, "r²SCAN+rVV10": {"outcomes": {"50 to 650 °C": "no growth of Al3Ti, with solid TiC favoured"}, "°C": [100, 150, 200, 250, 300, 350, 400], "Ti in a cycle": [0, 0, 0, 0, 0, 0.0059, 0], "Al in a cycle": [0, 0, 0, 0, 0, 0, 0], "Ti from the precursor alone, with no sink for its carbon": [0, 0, 0, 0, 0, 0, 0.021], "Ti from the precursor alone, if its residues can form solids, and its carbon graphite, with no barrier": [0, 0, 0, 0, 0, 0, 0.065], "still_changing_in_the_last_cycle": "375 °C", "C left in broken ligands by its first dose": [3.4, 3.5, 3.6, 4.0, 5.4, 8.3, 10], "at_400_°C_where_the_cycles_give_no_growth": {"left_on_each_nm2": {"CCC*": 5.4, "Al(C2H5)*": 2.5}, "most_limiting_step": "None was confirmed. Making C2H5* → C2H4* + H* ten times faster both ways raises the growth a few cycles later from 7e-08 to 2.8e-07, the most of 20 tried that pile up no residue, but that gain fades. Over the last 20 of 200 more cycles the mean growth is 3.1e-09 with that haste, and 8.8e-09 without. No other step was followed so long."}}, "optB88-vdW": {"outcomes": {"50 to 650 °C": "no growth of Al3Ti, with solid TiC favoured"}, "°C": [100, 150, 200, 250, 300, 350, 400], "Ti in a cycle": [0, 0, 0, 0, 0.0056, 0, 0], "Al in a cycle": [0, 0, 0, 0, 0.0059, 0, 0], "Ti from the precursor alone, with no sink for its carbon": [0, 0, 0, 0, 0, 0.019, 0], "Ti from the precursor alone, if its residues can form solids, and its carbon graphite, with no barrier": [0, 0, 0, 0, 0.0052, 0.11, 1.4], "C left in broken ligands by its first dose": [4.1, 3.9, 5.0, 6.6, 8.7, 13, 15], "at_400_°C_where_the_cycles_give_no_growth": {"left_on_each_nm2": {"CCC*": 5.4, "Al(C2H5)*": 2.6, "Al(C2H5)2*": 0.11}}}, "RPBE": {"outcomes": {"50 to 175 °C": "no growth of Al3Ti, with solid TiC favoured", "200 °C": "no growth of Al3Ti", "225 °C": "no growth of Al3Ti, with solid TiC favoured", "250 to 650 °C": "no growth of Al3Ti, with solid C favoured"}, "°C": [100, 150, 200, 250, 300, 350, 400], "Ti in a cycle": [0, 0, 0, 0, 0, 0, 0], "Al in a cycle": [0, 0, 0, 0, 0, 0.07, 0], "Ti from the precursor alone, with no sink for its carbon": [0, 0, 0, 0, 0, 0, 0.012], "Ti from the precursor alone, if its residues can form solids, and its carbon graphite, with no barrier": [0, 0, 0, 0, 0, 0, 0.025], "still_changing_in_the_last_cycle": "325 to 375 °C", "C left in broken ligands by its first dose": [0, 0, 0, 0, 0, 0.0074, 0.037], "at_400_°C_where_the_cycles_give_no_growth": {"left_on_each_nm2": {"Al*": 9.4, "CCC*": 5.3, "Al(C2H5)*": 1.1}}}, "rev-vdW-DF2, if every adsorbate crowds every other": {"50 to 200 °C": "no growth of Al3Ti, with solid TiC favoured", "225 to 275 °C": "no growth of Al3Ti, with solid C favoured", "300 to 650 °C": "no growth of Al3Ti, with solid TiC favoured"}}, "one_simulated_cycle": {"about": "Cycle 100 of rev-vdW-DF2's simulation at 400 °C, on each nm². Only the largest amounts are given.", "doses": [{"dose": "Ti(CH3)2Cp2", "gases_given_off_less_taken_up": {}, "left_after_its_purge": {"CCC*": 5.4, "Al(C2H5)*": 2.7, "Al(C2H5)2*": 0.052}, "change_in_solids": {}}, {"dose": "Al(C2H5)3", "gases_given_off_less_taken_up": {}, "left_after_its_purge": {"CCC*": 5.4, "Al(C2H5)*": 2.7, "Al(C2H5)2*": 0.052}, "change_in_solids": {}}]}, "simulated_window_up_to_400_°C": {"rev-vdW-DF2": "none", "r²SCAN+rVV10": "none", "optB88-vdW": "none", "RPBE": "none", "agreement": "No functional has one.", "rev-vdW-DF2, if every adsorbate crowds every other": "none"}}